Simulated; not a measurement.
{"material": "amorphous SiO₂/largely crystalline HfO₂ with an oxide layer of Zr", "family": "dipole layers between amorphous silica and largely crystalline hafnia", "design": {"dopant": "Zr", "codopant": null, "share": 50}, "added_cations_1e14_per_cm2": {"Zr": 7.26}, "method": "Learned potentials made this structure. NEP89 quenched the two films, and PET-MAD relaxed them, and then, with every mass set to 25 u, melted the middle of the stack at 5000 K, held it at 3200 K for 4.5 ps, cooled it to 1400 K in 9 ps and then to 100 K, and relaxed it. r²SCAN at 500 eV (PAW, Γ point, dipole correction) then relaxed it for up to 12 steps, towards 0.12 eV/Å. Atoms tagged 0 stayed where the potentials put them, and those tagged 2 moved as one body. The undoped stacks' and crystalline oxides' values were calculated beforehand in the DFT code, with the same PAW files. A threshold shift is the vacuum step of a blank, which is the same stack with a layer of HfO₂, less this stack's.", "check_against_measurements": "This method missed its check: for six elements, differences between mean shifts were 0.32 V off, where 0.25 was allowed and predicting no change gives 0.44. That supports a large change's direction, and not its size. The other quantities are unchecked. No measured shift was compared for Zr.", "limits": "There is no silicon channel, gate metal or fixed charge, and the layer was put at the interface by hand. The potentials have no explicit long-range electrostatics. PET-MAD's energies favour large dipoles more than r²SCAN's do, so it probably exaggerates differences between layers. The slab's free faces can set its gap. The melt's height is fixed by an assumed volume for each oxide, which the added thickness mostly repeats.", "note": "This is one small glass. Its step scatters from glass to glass by 0.6 to 1.2 V, depending on the layer, so only the mean of many is a prediction. A state's shares are as the DFT code divides it among the atoms, and another division would give other shares.", "zero_of_the_shifts": "The blank only adds HfO₂ to HfO₂, which should shift nothing, yet its vacuum step lies 0.26 ± 0.05 V from that of the stack with no layer, for an unknown cause. So the zero of these shifts is unsure by about that much, and those from the blank were mostly more negative than the measured ones. This layer's mean shift is negative from the blank and positive from the stack with no layer, so the calculation doesn't show which way it moves a threshold.", "threshold_shift_of_all_cells_V": {"mean": -0.075, "standard_error": 0.065, "cells": 125, "mean_from_the_stack_with_no_layer": 0.199}, "r2SCAN": {"vacuum_step_hafnia_less_silica_eV": -1.803, "slab_gap_eV": 4.41, "highest_filled_state_shares": {"O": 0.95, "Si": 0.0, "Hf": 0.05, "Zr": 0.0}, "lowest_empty_state_shares": {"O": 0.36, "Si": 0.01, "Hf": 0.09, "Zr": 0.54}, "threshold_shift_V": 0.464, "largest_force_left_eV_per_angstrom": 0.078, "dopants": {"Zr": {"effective_coordination_number": 5.2, "oxygen_bond_angstrom": 2.07, "share_of_its_oxygens_on_Si": 0.36, "share_of_its_oxygens_on_Hf": 0.43}}, "Si_O_Si_bridges": 41, "oxygens_on_one_Si": 14, "O_O_bonds": 0}, "structure_from_the_learned_potentials": {"cell_angstrom": [10.5, 10.5, 30.0], "elements": "O Si O O O O Si O O O Si O O O Si O O Si O Si O Si O O O Si O Si Si O Si Si O O O O Si O O O O O Si O O O O O Si Si Si Si O O O O O O O O Si O O Si Si Si O O Si O Si O Hf O O O Hf Hf Hf O O O Hf Hf O O O Hf Hf O O Hf O O O O Hf O O Hf Hf Hf O O O O O O Hf O Hf O O O O O Hf O Hf Hf O Hf O Hf O O O O O O Hf O Hf O O O O O Hf Hf O O O O Zr O Zr O O O Zr Zr Zr O O O Zr O O O O O O O Zr O Zr O", "tags": "101011110110010110111010100010111101110000100001001010100100000101101100222222211122122112121111122112221122211121212121212121212211221212111211111111111111111111111111", "positions_angstrom": [[2.497, 3.971, 13.288], [9.276, 6.598, 9.129], [2.456, 0.247, 11.426], [2.996, 5.014, 5.412], [7.073, 2.618, 11.38], [8.383, 8.033, 12.158], [8.292, 3.536, 12.038], [10.183, 10.103, 11.542], [1.563, 6.036, 7.143], [8.423, 6.224, 10.421], [0.928, 0.622, 11.963], [9.256, 2.443, 7.697], [2.486, 1.594, 9.136], [8.778, 10.003, 13.716], [8.118, 1.306, 7.586], [7.485, 10.488, 11.337], [3.416, 6.096, 11.92], [5.619, 5.34, 8.683], [5.023, 1.047, 10.556], [3.438, 0.604, 10.155], [9.012, 2.743, 13.244], [3.418, 9.474, 7.666], [3.879, 7.393, 16.004], [8.483, 7.932, 8.611], [1.439, 6.104, 16.711], [4.455, 5.193, 6.115], [5.246, 6.572, 5.753], [1.819, 4.564, 6.479], [8.098, 4.392, 17.714], [4.248, 5.209, 7.773], [5.309, 8.048, 15.662], [0.404, 3.481, 10.572], [1.121, 8.27, 15.1], [9.328, 3.715, 10.804], [0.328, 7.123, 9.075], [6.113, 6.724, 11.985], [8.678, 9.665, 12.139], [1.29, 4.699, 11.136], [0.644, 3.569, 8.984], [4.739, 2.2, 7.829], [10.146, 8.079, 6.701], [4.772, 8.794, 7.09], [7.735, 6.562, 11.839], [6.522, 4.073, 8.164], [7.016, 1.912, 6.552], [3.622, 9.763, 9.269], [6.17, 6.789, 8.211], [4.25, 2.012, 13.817], [5.922, 2.996, 7.073], [5.887, 7.631, 6.837], [6.71, 1.236, 10.546], [8.675, 8.676, 7.185], [0.865, 0.778, 13.596], [8.685, 10.321, 7.234], [0.729, 2.086, 11.298], [0.257, 4.085, 6.376], [2.465, 3.141, 7.001], [7.978, 5.087, 12.579], [2.119, 8.528, 7.519], [7.323, 1.287, 9.0], [10.026, 3.853, 7.83], [3.101, 0.407, 6.933], [5.366, 3.873, 5.813], [4.96, 5.586, 11.783], [0.922, 7.451, 7.582], [3.986, 3.603, 13.893], [5.05, 4.409, 12.92], [9.201, 5.213, 8.23], [2.071, 5.295, 12.405], [5.248, 5.124, 10.238], [3.167, 1.871, 7.681], [7.318, 8.254, 6.347], [9.674, 2.467, 23.058], [8.319, 9.471, 24.519], [3.068, 5.966, 24.529], [8.318, 5.966, 24.52], [9.686, 5.966, 23.052], [7.017, 4.214, 24.158], [9.686, 9.468, 23.05], [9.458, 6.063, 20.814], [5.789, 9.004, 16.944], [6.819, 9.424, 20.56], [1.772, 7.716, 24.159], [7.024, 7.717, 24.15], [0.91, 9.798, 17.164], [8.26, 0.731, 22.568], [5.869, 2.469, 24.587], [7.84, 1.039, 17.003], [8.028, 7.724, 20.464], [3.01, 4.209, 22.578], [1.665, 5.988, 20.531], [1.764, 0.719, 24.166], [1.62, 2.469, 16.113], [1.382, 7.788, 18.77], [6.822, 5.971, 20.776], [4.162, 9.522, 20.917], [5.41, 9.456, 18.987], [0.616, 2.467, 24.588], [5.539, 4.214, 22.774], [2.901, 0.817, 20.464], [2.87, 4.125, 20.329], [4.434, 5.967, 23.056], [0.29, 4.214, 22.775], [5.878, 5.972, 24.578], [9.355, 7.818, 18.825], [9.333, 2.492, 20.98], [3.023, 7.719, 22.574], [5.538, 0.721, 22.774], [4.422, 2.468, 23.065], [1.543, 2.603, 20.792], [0.087, 2.541, 19.452], [4.174, 5.883, 20.926], [5.88, 9.465, 24.58], [6.816, 2.46, 20.61], [5.549, 7.718, 22.762], [10.41, 4.327, 15.14], [7.017, 0.72, 24.157], [9.121, 4.11, 19.024], [4.434, 9.468, 23.058], [0.154, 9.547, 19.197], [3.06, 2.47, 24.547], [2.768, 7.794, 20.48], [8.261, 4.208, 22.57], [7.748, 4.137, 20.599], [0.627, 5.97, 24.583], [1.605, 9.483, 20.619], [3.068, 9.47, 24.53], [4.056, 2.486, 20.901], [0.29, 0.721, 22.775], [3.009, 0.73, 22.579], [5.348, 6.052, 19.273], [3.777, 4.963, 18.563], [1.766, 4.214, 24.165], [8.311, 2.469, 24.538], [6.737, 7.554, 18.788], [0.301, 7.718, 22.765], [3.898, 4.1, 15.453], [8.274, 7.719, 22.565], [7.83, 0.75, 20.429], [0.185, 6.066, 19.178], [9.367, 9.492, 20.845], [0.626, 9.464, 24.581], [8.079, 3.048, 16.89], [8.542, 9.581, 16.761], [2.35, 0.955, 17.254], [8.756, 5.757, 17.161], [2.626, 4.152, 16.988], [6.464, 6.915, 15.706], [5.288, 8.985, 14.338], [1.231, 0.876, 19.064], [9.982, 9.603, 15.231], [4.845, 0.374, 14.794], [2.2, 8.093, 16.726], [3.333, 10.288, 15.965], [6.69, 0.552, 18.635], [4.132, 7.732, 18.967], [0.174, 6.244, 15.024], [1.08, 6.212, 13.268], [9.623, 1.131, 15.823], [9.197, 7.615, 15.313], [1.102, 4.244, 18.744], [3.733, 0.101, 18.686], [6.336, 1.075, 15.765], [3.03, 2.609, 18.257], [10.461, 2.426, 14.586], [6.718, 4.638, 18.56], [7.849, 7.665, 16.919], [9.242, 0.911, 18.883]]}, "structure_after_r2SCAN": {"cell_angstrom": [10.5, 10.5, 30.0], "elements": "O Si O O O O Si O O O Si O O O Si O O Si O Si O Si O O O Si O Si Si O Si Si O O O O Si O O O O O Si O O O O O Si Si Si Si O O O O O O O O Si O O Si Si Si O O Si O Si O Hf O O O Hf Hf Hf O O O Hf Hf O O O Hf Hf O O Hf O O O O Hf O O Hf Hf Hf O O O O O O Hf O Hf O O O O O Hf O Hf Hf O Hf O Hf O O O O O O Hf O Hf O O O O O Hf Hf O O O O Zr O Zr O O O Zr Zr Zr O O O Zr O O O O O O O Zr O Zr O", "tags": "101011110110010110111010100010111101110000100001001010100100000101101100222222211122122112121111122112221122211121212121212121212211221212111211111111111111111111111111", "positions_angstrom": [[2.47, 4.126, 13.258], [9.276, 6.598, 9.129], [2.443, 0.29, 11.401], [2.996, 5.014, 5.412], [7.061, 2.635, 11.392], [8.393, 8.123, 12.173], [8.259, 3.624, 11.984], [10.185, 10.194, 11.47], [1.563, 6.036, 7.143], [8.445, 6.287, 10.439], [0.932, 0.689, 11.917], [9.256, 2.443, 7.697], [2.486, 1.594, 9.136], [8.765, 10.283, 13.608], [8.118, 1.306, 7.586], [7.456, 10.507, 11.276], [3.414, 6.179, 11.79], [5.619, 5.34, 8.683], [5.013, 1.085, 10.545], [3.446, 0.614, 10.141], [9.109, 2.947, 13.17], [3.418, 9.474, 7.666], [4.044, 7.7, 15.812], [8.483, 7.932, 8.611], [1.576, 6.56, 16.571], [4.455, 5.193, 6.115], [5.246, 6.572, 5.753], [1.819, 4.564, 6.479], [8.323, 4.985, 17.38], [4.248, 5.209, 7.773], [5.455, 8.376, 15.441], [0.361, 3.561, 10.566], [1.287, 8.672, 14.91], [9.27, 3.747, 10.715], [0.328, 7.123, 9.075], [6.094, 6.85, 11.915], [8.67, 9.765, 12.094], [1.161, 4.825, 11.17], [0.644, 3.569, 8.984], [4.739, 2.2, 7.829], [10.146, 8.079, 6.701], [4.772, 8.794, 7.09], [7.718, 6.661, 11.821], [6.522, 4.073, 8.164], [7.016, 1.912, 6.552], [3.622, 9.763, 9.269], [6.17, 6.789, 8.211], [4.216, 2.191, 13.869], [5.922, 2.996, 7.073], [5.887, 7.631, 6.837], [6.694, 1.269, 10.527], [8.675, 8.676, 7.185], [0.89, 0.84, 13.552], [8.685, 10.321, 7.234], [0.762, 2.224, 11.383], [0.257, 4.085, 6.376], [2.465, 3.141, 7.001], [7.906, 5.163, 12.526], [2.119, 8.528, 7.519], [7.323, 1.287, 9.0], [10.026, 3.853, 7.83], [3.101, 0.407, 6.933], [5.366, 3.873, 5.813], [4.965, 5.691, 11.714], [0.922, 7.451, 7.582], [4.008, 3.784, 13.837], [5.055, 4.502, 12.814], [9.201, 5.213, 8.23], [2.059, 5.463, 12.343], [5.284, 5.136, 10.227], [3.167, 1.871, 7.681], [7.318, 8.254, 6.347], [9.81, 3.11, 22.751], [8.456, 10.114, 24.211], [3.205, 6.61, 24.221], [8.455, 6.609, 24.212], [9.823, 6.609, 22.744], [7.154, 4.857, 23.85], [9.823, 10.111, 22.742], [9.585, 6.637, 20.5], [5.847, 9.587, 16.548], [6.971, 10.066, 20.289], [1.908, 8.359, 23.851], [7.16, 8.36, 23.842], [1.071, 10.348, 16.89], [8.397, 1.374, 22.261], [6.006, 3.112, 24.279], [8.069, 1.621, 16.682], [8.165, 8.358, 20.173], [3.147, 4.852, 22.27], [1.815, 6.611, 20.256], [1.901, 1.362, 23.858], [1.816, 2.978, 15.881], [1.539, 8.382, 18.488], [6.957, 6.612, 20.478], [4.322, 10.141, 20.6], [5.582, 10.073, 18.699], [0.753, 3.11, 24.28], [5.676, 4.857, 22.466], [3.072, 1.468, 20.144], [3.018, 4.737, 20.068], [4.571, 6.61, 22.748], [0.427, 4.857, 22.468], [6.015, 6.615, 24.271], [9.499, 8.379, 18.536], [9.499, 3.12, 20.678], [3.159, 8.362, 22.266], [5.675, 1.364, 22.466], [4.559, 3.111, 22.757], [1.71, 3.175, 20.53], [0.273, 3.123, 19.172], [4.326, 6.552, 20.62], [6.016, 10.108, 24.272], [7.004, 3.129, 20.23], [5.686, 8.362, 22.454], [10.468, 4.724, 14.961], [7.154, 1.363, 23.85], [9.327, 4.676, 18.69], [4.57, 10.112, 22.75], [0.306, 10.141, 18.898], [3.197, 3.113, 24.239], [2.925, 8.418, 20.175], [8.398, 4.851, 22.262], [7.951, 4.806, 20.268], [0.764, 6.613, 24.275], [1.759, 10.097, 20.314], [3.204, 10.113, 24.222], [4.229, 3.123, 20.62], [0.427, 1.364, 22.467], [3.146, 1.374, 22.272], [5.506, 6.682, 18.96], [3.99, 5.499, 18.318], [1.902, 4.857, 23.857], [8.447, 3.112, 24.23], [6.87, 8.243, 18.504], [0.438, 8.361, 22.458], [4.068, 4.476, 15.301], [8.41, 8.362, 22.257], [7.983, 1.396, 20.106], [0.373, 6.649, 18.872], [9.517, 10.104, 20.535], [0.763, 10.107, 24.274], [8.188, 3.631, 16.594], [8.742, 10.134, 16.56], [2.508, 1.453, 16.981], [9.09, 6.309, 16.833], [2.8, 4.677, 16.805], [6.661, 7.325, 15.622], [5.406, 9.237, 14.06], [1.393, 1.449, 18.768], [10.202, 10.116, 14.975], [5.094, 0.587, 14.721], [2.423, 8.639, 16.472], [3.444, 10.566, 15.819], [6.868, 1.126, 18.305], [4.271, 8.346, 18.638], [0.265, 6.667, 14.956], [1.193, 6.488, 13.206], [9.869, 1.664, 15.588], [9.37, 8.137, 15.094], [1.308, 4.82, 18.544], [3.935, 0.733, 18.389], [6.631, 1.518, 15.393], [3.154, 3.137, 18.066], [10.74, 2.904, 14.311], [6.982, 5.374, 18.231], [8.097, 8.236, 16.686], [9.418, 1.522, 18.592]]}, "run_times": ["melt and quench of 2 cells with the learned potential PET-MAD, 64 runs (168 atoms): 2,068 to 5,684 s each on 4 vCPUs (AMD EPYC, Intel Xeon).", "r²SCAN relaxation, 127 runs (168 atoms): 86 to 1,013 s each on 16 vCPUs (AMD EPYC, Intel Xeon).", "HSE06 single point, 4 runs (168 atoms): 453 to 601 s each on 16 vCPUs (AMD EPYC)."]}